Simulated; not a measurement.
{"formula": "Zr6Rh7Ga16", "space_group": "Fm-3m", "property": "Bader charges", "method": {"name": "r²SCAN, with Bader's analysis of the density", "program": "our DFT code", "known_error": "In our tests on over 100 crystals, our DFT code's and VASP's mean charges of an element differed by 0.01 e in the median, and by about 0.3 e at most, in perchlorates, where our DFT code's match a calculation with all the electrons."}, "notes": ["Sites are numbered by element in the order of the structure's list, and are given only where an element's atoms differ by 0.05 e or more.", "A Bader charge is not an oxidation state: in a salt it's usually smaller, and in an alloy it also counts how the atoms share the space.", "Our own script averages the atoms' charges, and gives any maximum of the density on a bond between two like atoms of a non-metal or metalloid to those atoms.", "Electrons between the atoms, as in an electride, count as an atom's unless the density has a maximum there."], "values": {"mean_charges_e": {"Zr": 1.4, "Rh": -1.17, "Ga": -0.01}, "charges_of_unlike_sites_e": {"Rh1": -1.03, "Rh2": -1.2, "Ga1": 0.21, "Ga2": -0.24}, "mean_basin_volumes_Å3": {"Zr": 15.3, "Rh": 19.2, "Ga": 15.0}}, "structure": {"cell": {"a": 12.305}, "sites": [["Zr", "24e", 0.3028, 0, 0], ["Rh", "4a", 0, 0, 0], ["Rh", "24d", 0, 0.25, 0.25], ["Ga", "32f", 0.123, 0.123, 0.123], ["Ga", "32f", 0.3445, 0.3445, 0.3445]], "relaxed_in": "r²SCAN", "starting_structure": "a calculated one from the Materials Project"}, "ground_state": {"method": "r²SCAN", "program": "our DFT code", "energy_above_hull_meV_per_atom": 40, "magnetic_order": "none"}, "run_times": {"this_property": ["Our DFT code, r²SCAN single point with Bader charges (29 atoms, 6×6×6 k-mesh): 27 s on 16 vCPUs (AMD EPYC)."]}}